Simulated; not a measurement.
{"material": "amorphous SiO₂/largely crystalline HfO₂ with an oxide layer of 75% Na and 25% Dy", "family": "dipole layers between amorphous silica and largely crystalline hafnia", "design": {"dopant": "Na", "codopant": "Dy", "share": 25}, "added_cations_1e14_per_cm2": {"Dy": 1.81, "Na": 5.44}, "method": "Learned potentials made this structure. NEP89 quenched the two films, and PET-MAD relaxed them, and then, with every mass set to 25 u, melted the middle of the stack at 5000 K, held it at 3200 K for 4.5 ps, cooled it to 1400 K in 9 ps and then to 100 K, and relaxed it. r²SCAN in our DFT code at 500 eV (PAW, Γ point, dipole correction) then relaxed it for up to 12 steps, towards 0.12 eV/Å. Atoms tagged 0 stayed where the potentials put them, and those tagged 2 moved as one body. The undoped stacks' and crystalline oxides' values were calculated beforehand in our DFT code, with the same PAW files. A threshold shift is the vacuum step of a blank, which is the same stack with a layer of HfO₂, less this stack's. The learned potential is poor for open 4f shells, so it melted Y in place of Dy, and only the DFT relaxation tells the two apart. There Dy is trivalent, with its 4f electrons held in the core, so their levels are left out of the gap.", "check_against_measurements": "This method missed its check: for six elements, differences between mean shifts were 0.32 V off, where 0.25 was allowed and predicting no change gives 0.44. That supports a large change's direction, and not its size. The other quantities are unchecked. Measured with Dy alone, in other stacks: about −0.25 V from a 1 nm cap, of which an unknown share reached the interface (Van Elshocht et al., Journal of Vacuum Science and Technology B 27, 209, 2009). No measured shift was compared for Na.", "limits": "There is no silicon channel, gate metal or fixed charge, and the layer was put at the interface by hand. The potentials have no explicit long-range electrostatics. PET-MAD's energies favour large dipoles more than r²SCAN's do, so it probably exaggerates differences between layers. The slab's free faces can set its gap. The melt's height is fixed by an assumed volume for each oxide, which the added thickness mostly repeats.", "note": "This is one small glass. Its step scatters from glass to glass by 0.6 to 1.2 V, depending on the layer, so only the mean of many is a prediction. A state's shares are as our DFT code divides it among the atoms, and another division would give other shares.", "caution": "Some of these results are doubtful; see the notes after them.", "zero_of_the_shifts": "The blank only adds HfO₂ to HfO₂, which should shift nothing, yet its vacuum step lies 0.26 ± 0.05 V from that of the stack with no layer, for an unknown cause. So the zero of these shifts is unsure by about that much, and those from the blank were mostly more negative than the measured ones.", "threshold_shift_of_all_cells_V": {"mean": -1.34, "standard_error": 0.082, "cells": 127, "mean_from_the_stack_with_no_layer": -1.087}, "r2SCAN": {"vacuum_step_hafnia_less_silica_eV": 0.874, "slab_gap_eV": 3.26, "highest_filled_state_shares": {"O": 0.95, "Si": 0.0, "Hf": 0.05, "Na": 0.0, "Dy": 0.0}, "lowest_empty_state_shares": {"O": 0.68, "Si": 0.27, "Hf": 0.0, "Na": 0.04, "Dy": 0.0}, "threshold_shift_V": -2.243, "largest_force_left_eV_per_angstrom": 0.078, "dopants": {"Dy": {"effective_coordination_number": 4.27, "oxygen_bond_angstrom": 2.215, "share_of_its_oxygens_on_Si": 0.67, "share_of_its_oxygens_on_Hf": 0.44}, "Na": {"effective_coordination_number": 4.11, "oxygen_bond_angstrom": 2.344, "share_of_its_oxygens_on_Si": 0.5, "share_of_its_oxygens_on_Hf": 0.67}}, "Si_O_Si_bridges": 42, "oxygens_on_one_Si": 12, "O_O_bonds": 0}, "structure_from_the_learned_potentials": {"cell_angstrom": [10.5, 10.5, 28.0], "elements": "O O Si O O O O Si Si O O Si O O O Si O O Si Si Si O O Si O O O Si O O Si Si O O O O O Si Si O O O Si Si O O Si O O Si O O O O O O O O O Si O Si Si O O O O Si Si O O Si Hf O O O Hf Hf O O O Hf O Hf O Hf Hf O O Hf Hf O O O O Hf O O O O Hf Hf O Hf Hf O O O O O O O O O Hf Hf Hf Hf O O O O O Hf O O Hf O O O O Hf O O O Hf Hf O O O Hf O O O Na O O Na O Dy Na Dy O O Na O Na Na", "tags": "10001011101011000110110111110011001110110101000100010101111001010000100011221212111121222222212221121212211211221112122212211111111212221122122111111111111111", "positions_angstrom": [[1.632, 1.849, 12.695], [0.514, 7.755, 7.81], [7.578, 5.099, 5.848], [5.448, 2.96, 7.202], [9.86, 8.166, 10.684], [6.96, 9.418, 5.631], [8.165, 6.327, 11.551], [1.592, 1.266, 14.226], [2.857, 0.405, 9.437], [1.35, 4.02, 5.264], [2.826, 2.272, 19.283], [0.034, 3.964, 6.248], [0.359, 10.381, 11.645], [3.124, 5.84, 11.563], [3.249, 5.728, 5.494], [6.077, 6.374, 8.102], [7.47, 6.648, 5.274], [9.668, 5.968, 9.331], [0.736, 1.448, 11.335], [3.808, 7.034, 6.258], [6.268, 2.933, 10.299], [7.468, 2.4, 9.31], [5.039, 7.69, 5.429], [6.942, 0.353, 11.86], [1.297, 2.408, 15.369], [0.513, 5.285, 15.934], [6.116, 1.812, 11.489], [6.705, 5.79, 11.124], [6.71, 7.757, 7.535], [0.316, 5.029, 7.44], [7.855, 0.815, 9.028], [4.304, 0.575, 15.607], [4.504, 6.445, 7.632], [2.979, 3.756, 7.335], [7.693, 0.017, 10.416], [3.513, 10.23, 10.734], [1.628, 1.366, 9.96], [4.164, 3.02, 8.159], [9.559, 6.59, 10.828], [9.988, 8.468, 13.28], [4.05, 3.232, 5.011], [1.785, 6.278, 9.497], [5.555, 2.891, 5.596], [0.226, 8.832, 11.898], [9.461, 0.794, 8.442], [3.743, 1.508, 8.568], [9.966, 0.881, 6.912], [5.842, 9.819, 12.328], [0.534, 10.145, 6.6], [2.902, 4.169, 5.744], [2.411, 9.718, 8.339], [6.237, 6.307, 9.681], [6.595, 4.036, 5.084], [6.914, 4.182, 11.102], [0.008, 2.388, 6.636], [8.053, 0.603, 13.028], [10.024, 2.414, 11.142], [5.646, 6.248, 12.202], [0.332, 5.938, 11.645], [0.559, 6.25, 8.45], [9.084, 4.483, 5.682], [4.164, 5.976, 12.815], [1.488, 8.949, 7.254], [4.911, 3.51, 9.579], [8.576, 0.774, 6.102], [6.12, 1.372, 5.421], [6.996, 5.216, 7.383], [7.029, 0.372, 6.357], [1.773, 6.531, 11.125], [2.605, 8.134, 6.368], [6.599, 0.377, 7.981], [6.583, 7.89, 5.91], [1.818, 2.037, 17.567], [8.115, 7.214, 17.115], [6.49, 5.605, 22.981], [1.571, 0.357, 21.175], [4.137, 3.882, 18.899], [2.682, 9.104, 21.457], [10.452, 5.599, 19.147], [9.348, 3.856, 20.976], [7.992, 5.645, 19.314], [1.328, 5.736, 17.69], [6.807, 0.4, 17.394], [9.251, 3.956, 18.923], [4.048, 2.107, 22.945], [9.063, 9.924, 14.4], [0.096, 0.354, 22.562], [4.101, 0.358, 20.981], [9.297, 2.107, 22.936], [2.685, 2.107, 21.466], [7.932, 5.604, 21.453], [9.295, 5.61, 22.932], [6.492, 9.1, 22.981], [0.454, 0.669, 17.995], [1.239, 2.105, 22.989], [5.347, 0.351, 22.566], [4.099, 3.854, 20.982], [8.925, 9.752, 16.431], [3.204, 0.619, 14.265], [6.818, 3.852, 21.174], [4.015, 7.297, 18.795], [5.345, 7.352, 22.559], [4.099, 4.609, 13.637], [5.346, 3.853, 22.567], [7.934, 2.104, 21.459], [8.182, 4.202, 17.161], [2.775, 5.616, 19.345], [1.568, 3.855, 21.176], [5.757, 4.671, 16.3], [0.472, 7.599, 17.77], [9.346, 7.354, 20.97], [6.818, 0.353, 21.172], [5.66, 7.679, 17.562], [8.452, 9.187, 19.171], [6.755, 2.433, 16.765], [0.093, 3.855, 22.564], [6.882, 9.008, 16.481], [2.682, 5.607, 21.459], [1.238, 5.607, 22.983], [9.35, 0.359, 20.974], [7.547, 8.646, 14.666], [4.096, 7.352, 20.975], [6.491, 2.101, 22.985], [8.966, 0.425, 18.135], [3.287, 0.763, 16.854], [8.364, 2.122, 19.188], [9.892, 3.58, 15.743], [5.628, 2.718, 18.354], [2.942, 3.981, 17.2], [1.742, 8.094, 11.709], [0.526, 0.115, 14.476], [0.093, 7.354, 22.556], [5.302, 5.556, 18.986], [1.565, 7.355, 21.164], [4.048, 9.103, 22.931], [7.932, 9.104, 21.451], [6.754, 5.798, 17.626], [3.013, 6.824, 17.066], [6.816, 7.354, 21.164], [1.24, 9.102, 22.981], [9.334, 7.369, 18.78], [9.297, 9.105, 22.927], [4.047, 5.607, 22.937], [3.121, 8.963, 19.272], [1.802, 9.299, 17.423], [3.812, 7.257, 13.716], [5.064, 9.672, 15.54], [4.725, 0.433, 18.872], [8.939, 4.2, 14.276], [3.868, 9.31, 12.69], [9.156, 6.519, 14.542], [3.83, 5.318, 15.667], [5.324, 1.845, 15.4], [8.721, 1.884, 16.321], [4.533, 2.5, 13.205], [0.342, 3.448, 17.82], [9.671, 3.45, 9.304], [8.51, 2.964, 12.594]]}, "structure_after_r2SCAN": {"cell_angstrom": [10.5, 10.5, 28.0], "elements": "O O Si O O O O Si Si O O Si O O O Si O O Si Si Si O O Si O O O Si O O Si Si O O O O O Si Si O O O Si Si O O Si O O Si O O O O O O O O O Si O Si Si O O O O Si Si O O Si Hf O O O Hf Hf O O O Hf O Hf O Hf Hf O O Hf Hf O O O O Hf O O O O Hf Hf O Hf Hf O O O O O O O O O Hf Hf Hf Hf O O O O O Hf O O Hf O O O O Hf O O O Hf Hf O O O Hf O O O Na O O Na O Dy Na Dy O O Na O Na Na", "tags": "10001011101011000110110111110011001110110101000100010101111001010000100011221212111121222222212221121212211211221112122212211111111212221122122111111111111111", "positions_angstrom": [[1.424, 2.11, 12.473], [0.514, 7.755, 7.81], [7.578, 5.099, 5.848], [5.448, 2.96, 7.202], [9.844, 8.228, 10.636], [6.96, 9.418, 5.631], [8.226, 6.344, 11.533], [1.48, 1.593, 14.021], [2.82, 0.436, 9.44], [1.35, 4.02, 5.264], [2.693, 2.703, 19.033], [0.034, 3.964, 6.248], [0.233, 10.518, 11.522], [3.274, 6.153, 11.379], [3.249, 5.728, 5.494], [6.077, 6.374, 8.102], [7.47, 6.648, 5.274], [9.683, 6.0, 9.339], [0.6, 1.57, 11.134], [3.808, 7.034, 6.258], [6.257, 2.978, 10.23], [7.418, 2.436, 9.21], [5.039, 7.69, 5.429], [6.918, 0.439, 11.792], [1.145, 2.759, 15.123], [0.302, 5.693, 15.706], [6.054, 1.857, 11.39], [6.766, 5.82, 11.117], [6.71, 7.757, 7.535], [0.316, 5.029, 7.44], [7.865, 0.851, 9.007], [4.205, 1.014, 15.37], [4.504, 6.445, 7.632], [2.979, 3.756, 7.335], [7.709, 0.076, 10.389], [3.449, 10.36, 10.784], [1.555, 1.415, 9.812], [4.164, 3.02, 8.159], [9.619, 6.649, 10.836], [10.002, 8.625, 13.216], [4.05, 3.232, 5.011], [1.811, 6.313, 9.442], [5.555, 2.891, 5.596], [0.208, 8.967, 11.815], [9.461, 0.794, 8.442], [3.743, 1.508, 8.568], [9.966, 0.881, 6.912], [5.872, 9.838, 12.195], [0.534, 10.145, 6.6], [2.902, 4.169, 5.744], [2.411, 9.718, 8.339], [6.255, 6.327, 9.677], [6.595, 4.036, 5.084], [6.948, 4.211, 11.018], [0.008, 2.388, 6.636], [8.009, 0.814, 12.932], [9.864, 2.488, 10.855], [5.746, 6.264, 12.23], [0.435, 6.05, 11.611], [0.559, 6.25, 8.45], [9.084, 4.483, 5.682], [4.202, 6.161, 12.707], [1.488, 8.949, 7.254], [4.888, 3.571, 9.551], [8.576, 0.774, 6.102], [6.12, 1.372, 5.421], [6.996, 5.216, 7.383], [7.029, 0.372, 6.357], [1.834, 6.71, 11.044], [2.605, 8.134, 6.368], [6.599, 0.377, 7.981], [6.583, 7.89, 5.91], [1.703, 2.443, 17.337], [7.995, 7.639, 16.874], [6.353, 6.062, 22.723], [1.434, 0.814, 20.917], [3.993, 4.319, 18.666], [2.545, 9.56, 21.199], [10.327, 6.043, 18.887], [9.21, 4.312, 20.718], [7.865, 6.084, 19.056], [1.187, 6.18, 17.423], [6.648, 0.803, 17.119], [9.141, 4.394, 18.678], [3.91, 2.564, 22.687], [9.055, 10.137, 14.25], [-0.042, 0.81, 22.304], [3.964, 0.814, 20.723], [9.159, 2.563, 22.678], [2.548, 2.563, 21.208], [7.795, 6.061, 21.195], [9.158, 6.066, 22.674], [6.354, 9.556, 22.723], [0.336, 1.083, 17.755], [1.102, 2.562, 22.731], [5.209, 0.808, 22.308], [3.961, 4.31, 20.724], [8.813, 10.15, 16.23], [3.111, 1.07, 14.041], [6.68, 4.309, 20.916], [3.874, 7.741, 18.524], [5.208, 7.808, 22.301], [3.919, 4.82, 13.508], [5.208, 4.31, 22.309], [7.796, 2.56, 21.201], [8.087, 4.633, 16.916], [2.64, 6.063, 19.075], [1.431, 4.312, 20.918], [5.716, 5.056, 16.029], [0.326, 8.041, 17.503], [9.208, 7.81, 20.712], [6.681, 0.81, 20.914], [5.517, 8.079, 17.246], [8.292, 9.622, 18.904], [6.643, 2.869, 16.546], [-0.044, 4.311, 22.306], [6.783, 9.402, 16.257], [2.545, 6.063, 21.201], [1.1, 6.064, 22.725], [9.212, 0.815, 20.716], [7.471, 8.945, 14.472], [3.959, 7.809, 20.717], [6.353, 2.558, 22.727], [8.849, 0.876, 17.927], [3.208, 1.172, 16.627], [8.206, 2.574, 18.924], [9.778, 3.941, 15.522], [5.485, 3.16, 18.106], [2.815, 4.402, 16.948], [1.723, 8.261, 11.609], [0.509, 0.373, 14.332], [-0.044, 7.811, 22.298], [5.162, 5.988, 18.691], [1.427, 7.812, 20.906], [3.911, 9.559, 22.673], [7.795, 9.56, 21.193], [6.649, 6.213, 17.381], [2.862, 7.263, 16.794], [6.679, 7.81, 20.906], [1.102, 9.558, 22.723], [9.212, 7.81, 18.545], [9.16, 9.562, 22.669], [3.909, 6.064, 22.679], [3.0, 9.407, 18.977], [1.666, 9.725, 17.138], [3.888, 7.443, 13.63], [4.916, 10.084, 15.121], [4.617, 0.874, 18.636], [8.792, 4.464, 14.038], [3.936, 9.548, 12.83], [9.013, 6.804, 14.463], [3.778, 5.723, 15.486], [5.233, 2.26, 15.159], [8.615, 2.28, 16.162], [4.399, 2.778, 12.956], [0.239, 3.855, 17.599], [9.366, 3.69, 9.191], [8.512, 3.061, 12.476]]}, "notes_on_the_results": {"known_limit": "Where our DFT code holds a lanthanide's 4f shell in the core, it uses pslibrary's PAW files with an added f projector. That projector was set by agreement with VASP, so a repeat in VASP isn't wholly independent. "}, "run_times": ["melt and quench of 2 cells with the learned potential PET-MAD, 64 runs (158 atoms): 2,603 to 5,170 s each on 4 vCPUs (AMD EPYC, Intel Xeon).", "r²SCAN relaxation in our DFT code, 127 runs (158 atoms): 119 to 779 s each on 16 vCPUs (AMD EPYC, Intel Xeon).", "HSE06 single point in our DFT code, 4 runs (158 atoms): 431 to 1,361 s each on 16 vCPUs (AMD EPYC, Intel Xeon)."]}